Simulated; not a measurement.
{"formula": "PbGa2I2Br2", "space_group": "C2/m", "property": "orbital make-up of the electronic states", "method": {"name": "r²SCAN+rVV10, with Löwdin's projections of the states", "program": "our DFT code", "known_error": "In our tests on 61 crystals, our DFT code and VASP agreed within 0.05 eV on a centre and 1 point on a share nine times in ten, but another choice of orbitals often changes a share by 10 to 60% of itself, and typically moves a centre by 0.1 eV, or by 0.3 for an early metal's d and 0.7 for a metal's p."}, "notes": ["Our DFT code projects the states on free atoms' orbitals, made orthogonal by Löwdin's method, and our own script averages over energy, so counts and shares are approximate.", "A shell's centre is the mean energy of the middle 80% of its filled states, over all its element's atoms, and its marks are the means around their 10% and 90% points. Its count includes its share of the bonds, so a formally empty shell has one too.", "Energies are from the valence-band top, and states are counted down to −17 eV. A shell may have gaps between its marks, so its centre is a mean and needn't be a level. Weight in a distant band can pull a mark far out, and the centre too.", "The shares of the highest filled and the lowest empty state are means over any states that are degenerate with them. Those within 0.3 eV can differ, since a flatter band nearby can outweigh that state.", "The rest of the states lies in shells that aren't named, such as most elements' outer s, or in no orbital, as between the atoms.", "These states are calculated without spin–orbit coupling, which would split Br 4p, I 5p and Pb 6p.", "The remaining notes are on the crystal's structure and ground state.", "Without spin–orbit coupling, the gap in r²SCAN+rVV10 of a halide of Tl or Pb is typically about 10% too narrow.", "With spin–orbit coupling a gap in r²SCAN+rVV10 is usually too narrow, so it needn't be nearer the real one than the gap without."], "structure": {"cell": {"a": 14.865, "b": 4.403, "c": 8.864, "beta": 120.03}, "sites": [["Pb", "2a", 0, 0, 0], ["Ga", "4i", 0.129, 0, 0.5336], ["I", "4i", 0.4519, 0, 0.215], ["Br", "4i", 0.2172, 0, 0.3059]], "relaxed_in": "r²SCAN+rVV10", "starting_structure": "a calculated one from the Alexandria database"}, "values": {"filled_shells": {"Pb 6s": {"electrons_per_atom": 2.0, "centre_eV": -7.08, "lower_mark_eV": -8.6, "upper_mark_eV": -1.3}, "Pb 6p": {"electrons_per_atom": 1.5, "centre_eV": null, "lower_mark_eV": null, "upper_mark_eV": -1.5}, "Ga 4s": {"electrons_per_atom": 1.9, "centre_eV": -3.21, "lower_mark_eV": -5.2, "upper_mark_eV": -0.4}, "Ga 4p": {"electrons_per_atom": 1.0, "centre_eV": null, "lower_mark_eV": null, "upper_mark_eV": -1.2}, "I 5p": {"electrons_per_atom": 5.2, "centre_eV": -1.67, "lower_mark_eV": -3.4, "upper_mark_eV": -0.5}, "Br 4p": {"electrons_per_atom": 5.3, "centre_eV": -2.47, "lower_mark_eV": -4.6, "upper_mark_eV": -0.9}}, "shares_within_0.3_eV_of_the_valence_band_top_percent": {"I 5p": 39, "Ga 4s": 26, "Br 4p": 24, "Pb 6s": 7, "Ga 4p": 2, "Pb 6p": 1, "the rest": 1}, "shares_within_0.3_eV_of_the_conduction_band_bottom_percent": {"Ga 4p": 40, "Pb 6p": 38, "I 5p": 4, "Br 4p": 2, "Ga 4s": 1, "the rest": 14}, "shares_of_the_highest_filled_state_percent": {"I 5p": 47, "Ga 4s": 21, "Br 4p": 20, "Pb 6s": 9, "Ga 4p": 2, "the rest": 1}, "shares_of_the_lowest_empty_state_percent": {"Ga 4p": 45, "Pb 6p": 36, "Ga 4s": 2, "I 5p": 1, "the rest": 15}}, "ground_state": {"method": "r²SCAN+rVV10", "program": "our DFT code", "energy_above_hull_meV_per_atom": 105, "magnetic_order": "none"}, "notes_on_the_results": {"notes": ["Part of Pb 6p lies far down, among the s bands, which pull its lower mark down to −12.0 eV, and can pull its centre too, which comes out at −3.65 eV, so neither is given as a value.", "Part of Ga 4p lies far down, among the s bands, which pull its lower mark down to −13.8 eV, and can pull its centre too, which comes out at −3.97 eV, so neither is given as a value."]}, "run_times": {"this_property": ["Our DFT code, r²SCAN+rVV10 single point with density of states (7 atoms, 7×7×7 k-mesh, 14×14×14 k-mesh for the density of states): 1.8 min on 16 vCPUs (Intel Xeon)."]}}